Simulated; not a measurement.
{"formula": "Nd2ONBr", "space_group": "P3m1", "property": "electric field gradients and quadrupole couplings", "method": {"name": "r²SCAN", "program": "our DFT code", "known_error": "In our tests on 74 crystals, 83 quadrupole couplings of various elements lay typically 10% from the measured ones, and within 25% four times in five, though small ones can be far off."}, "notes": ["The gradients are for atoms at rest. Vzz is the tensor's principal value of largest size. A coupling is the size of eQVzz/h, for the isotope's tabulated quadrupole moment Q (Stone, IAEA, INDC(NDS)-0833, 2021). A site's number counts its element's sites in the structure's order.", "Any hyperfine field from the 4f moments of Nd is left out.", "The remaining notes are on the crystal's structure and ground state.", "Nd is calculated as trivalent, with its 4f electrons held in the core, so their moment and levels are left out. Its PAW file is pslibrary's, regenerated with an added f projector that was set by agreement with VASP.", "The gap in r²SCAN is usually too narrow, but the 4f levels that are left out, above all Pr's and Tb's, can really lie inside a wide gap, and make the real one narrower still."], "values": {"sites": {"Nd1": {"Vzz_1e21_V_per_m2": null}, "Nd2": {"Vzz_1e21_V_per_m2": null}, "O": {"Vzz_1e21_V_per_m2": -0.65, "asymmetry": 0.0, "isotope": "17O", "quadrupole_coupling_size_MHz": 0.402, "highest_NQR_line_MHz": 0.121}, "N": {"Vzz_1e21_V_per_m2": -0.9, "asymmetry": 0.0, "isotope": "14N", "quadrupole_coupling_size_MHz": 0.445, "highest_NQR_line_MHz": 0.334}, "Br": {"Vzz_1e21_V_per_m2": 7.3, "asymmetry": 0.0, "Vzz_axis": "along c", "isotope": "79Br", "quadrupole_coupling_size_MHz": 54.5, "highest_NQR_line_MHz": 27.3}}}, "structure": {"cell": {"a": 4.02, "c": 7.487}, "sites": [["Nd", "1a", 0, 0, 0], ["Nd", "1b", "1/3", "2/3", 0.3718], ["O", "1a", 0, 0, 0.3275], ["N", "1b", "1/3", "2/3", 0.0671], ["Br", "1c", "2/3", "1/3", 0.6791]], "relaxed_in": "r²SCAN", "starting_structure": "a calculated one from the Alexandria database"}, "ground_state": {"method": "r²SCAN", "program": "our DFT code", "energy_above_hull_meV_per_atom": 0, "magnetic_order_without_4f_moments": "none"}, "notes_on_the_results": {"notes": ["In 10²¹ V/m², Vzz comes out as +16.3 (asymmetry 0.00) at Nd1 and +2.88 (asymmetry 0.00) at Nd2. That isn't given as a value, since the 4f electrons are frozen as a round shell, which leaves out their own gradient.", "By Löwdin's projections, Br's p orbital along the axis of Vzz holds 1.77 electrons, and the two across it 1.84 each on average. These counts move charge from anions to cations, so they compare only between sites with like neighbours, and to about 0.03 electron. In our tests an imbalance of under 0.2 electron followed the gradient poorly."]}, "run_times": {"this_property": ["Our DFT code, r²SCAN single point with electric field gradients (5 atoms, 405 k-points): 13 s on 4 vCPUs (Intel Xeon).", "Our DFT code, r²SCAN single point (5 atoms, 405 k-points): 16 s on 4 vCPUs (Intel Xeon).", "Together these used 1.9 vCPU-minutes."]}}